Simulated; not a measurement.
{"formula": "K2EuSi4O10F", "space_group": "P2_1/m", "property": "electric field gradients and quadrupole couplings", "method": {"name": "r²SCAN", "program": "dft", "known_error": "In our tests on 74 crystals, none a known magnet or with a U, 83 quadrupole couplings lay typically 10% from the measured ones, but small ones can be far off, and in four salts with nearly degenerate d orbitals Fe's Mössbauer splittings were mostly 1.6 to 3 times too large."}, "notes": ["The gradients are for atoms at rest. Vzz is the tensor's principal value of largest size. A coupling is the size of eQVzz/h, for the isotope's tabulated quadrupole moment Q (Stone, IAEA, INDC(NDS)-0833, 2021). A site's number counts its element's sites in the structure's order.", "Spin–orbit coupling is left out, which can move the gradients at and beside Eu. In our tests it moved some heavy elements' by next to nothing, and Bi's in Bi₂Se₃ by over half.", "The gradients are those of the magnetic state, whose order, uneven filling of the orbitals or slight distortion can give a site a gradient or an asymmetry that the structure's symmetry forbids. Where it makes a site's atoms differ, the largest is given. An NQR line leaves out the hyperfine field of that order, which would split it.", "The remaining notes are on the crystal's structure and ground state.", "r²SCAN puts Eu's filled 4f levels too high, which narrows the gap of a compound of divalent Eu or closes it, and its volume can be 5% too small. It also binds trivalent Eu too weakly, by about 0.6 eV for each Eu atom beyond its usual error, in our test against measurement.", "Beside the open 4f shell of trivalent Ce, Eu or Yb, the gap in r²SCAN usually opens at the 4f levels, and was 4 to 8 times too narrow in our tests on five oxides.", "r²SCAN can choose the wrong magnetic order, or give one to a crystal that really has none."], "caution": "Some of these results are doubtful; see the notes after them.", "values": {"sites": {"K1": {"Vzz_1e21_V_per_m2": 2.19, "asymmetry": 0.49, "Vzz_axis": "at 52° to its shortest bond (to F)", "isotope": "39K", "quadrupole_coupling_size_MHz": 3.19, "highest_NQR_line_MHz": 1.66}, "K2": {"Vzz_1e21_V_per_m2": 1.24, "asymmetry": 0.26, "Vzz_axis": "at 83° to its shortest bond (to O)", "isotope": "39K", "quadrupole_coupling_size_MHz": 1.8, "highest_NQR_line_MHz": 0.912}, "K3": {"Vzz_1e21_V_per_m2": 1.11, "asymmetry": 0.26, "Vzz_axis": "at 80° to its shortest bond (to F)", "isotope": "39K", "quadrupole_coupling_size_MHz": 1.62, "highest_NQR_line_MHz": 0.82}, "K4": {"Vzz_1e21_V_per_m2": 1.73, "asymmetry": 0.84, "Vzz_axis": "along a", "isotope": "39K", "quadrupole_coupling_size_MHz": 2.52, "highest_NQR_line_MHz": 1.4}, "Eu": {"Vzz_1e21_V_per_m2": null}, "Si1": {"Vzz_1e21_V_per_m2": -2.81, "asymmetry": 0.19}, "Si2": {"Vzz_1e21_V_per_m2": -3.1, "asymmetry": 0.12}, "Si3": {"Vzz_1e21_V_per_m2": -3.35, "asymmetry": 0.09}, "Si4": {"Vzz_1e21_V_per_m2": -3.35, "asymmetry": 0.08}, "O1": {"Vzz_1e21_V_per_m2": 7.73, "asymmetry": 0.34, "isotope": "17O", "quadrupole_coupling_size_MHz": 4.79, "highest_NQR_line_MHz": 1.41}, "O2": {"Vzz_1e21_V_per_m2": 9.31, "asymmetry": 0.11, "isotope": "17O", "quadrupole_coupling_size_MHz": 5.76, "highest_NQR_line_MHz": 1.72}, "O3": {"Vzz_1e21_V_per_m2": 8.04, "asymmetry": 0.34, "isotope": "17O", "quadrupole_coupling_size_MHz": 4.98, "highest_NQR_line_MHz": 1.46}, "O4": {"Vzz_1e21_V_per_m2": 8.47, "asymmetry": 0.21, "isotope": "17O", "quadrupole_coupling_size_MHz": 5.24, "highest_NQR_line_MHz": 1.56}, "O5": {"Vzz_1e21_V_per_m2": 3.98, "asymmetry": 0.2, "isotope": "17O", "quadrupole_coupling_size_MHz": 2.46, "highest_NQR_line_MHz": 0.732}, "O6": {"Vzz_1e21_V_per_m2": 7.72, "asymmetry": 0.38, "isotope": "17O", "quadrupole_coupling_size_MHz": 4.78, "highest_NQR_line_MHz": 1.4}, "O7": {"Vzz_1e21_V_per_m2": 8.27, "asymmetry": 0.31, "isotope": "17O", "quadrupole_coupling_size_MHz": 5.12, "highest_NQR_line_MHz": 1.51}, "O8": {"Vzz_1e21_V_per_m2": 4.21, "asymmetry": 0.28, "isotope": "17O", "quadrupole_coupling_size_MHz": 2.61, "highest_NQR_line_MHz": 0.771}, "O9": {"Vzz_1e21_V_per_m2": 7.79, "asymmetry": 0.52, "isotope": "17O", "quadrupole_coupling_size_MHz": 4.82, "highest_NQR_line_MHz": 1.38}, "O10": {"Vzz_1e21_V_per_m2": 3.98, "asymmetry": 0.41, "isotope": "17O", "quadrupole_coupling_size_MHz": 2.46, "highest_NQR_line_MHz": 0.716}, "O11": {"Vzz_1e21_V_per_m2": 8.1, "asymmetry": 0.38, "isotope": "17O", "quadrupole_coupling_size_MHz": 5.02, "highest_NQR_line_MHz": 1.47}, "O12": {"Vzz_1e21_V_per_m2": 4.31, "asymmetry": 0.22, "isotope": "17O", "quadrupole_coupling_size_MHz": 2.67, "highest_NQR_line_MHz": 0.794}, "F1": {"Vzz_1e21_V_per_m2": -1.84, "asymmetry": 0.9}, "F2": {"Vzz_1e21_V_per_m2": 1.75, "asymmetry": 0.76}}}, "structure": {"cell": {"a": 11.667, "b": 8.538, "c": 11.836, "beta": 113.06}, "sites": [["K", "2e", 0.0095, 0.25, 0.4702], ["K", "2e", 0.0917, 0.25, 0.0823], ["K", "2e", 0.4686, 0.25, 0.0351], ["K", "2e", 0.5635, 0.25, 0.4434], ["Eu", "4f", 0.2893, 0.0054, 0.713], ["Si", "4f", 0.0069, 0.0705, 0.7553], ["Si", "4f", 0.2172, 0.5711, 0.9691], ["Si", "4f", 0.2522, 0.0722, 0.3813], ["Si", "4f", 0.3894, 0.5639, 0.2341], ["O", "2e", 0.2914, 0.25, 0.3566], ["O", "2e", 0.5862, 0.25, 0.7763], ["O", "2e", 0.8363, 0.25, 0.0369], ["O", "2e", 0.9556, 0.25, 0.7452], ["O", "4f", 0.0806, 0.0366, 0.6699], ["O", "4f", 0.0929, 0.0383, 0.9014], ["O", "4f", 0.1124, 0.0466, 0.2751], ["O", "4f", 0.2558, 0.0465, 0.5144], ["O", "4f", 0.2678, 0.5113, 0.1119], ["O", "4f", 0.3186, 0.5543, 0.9117], ["O", "4f", 0.3505, 0.5422, 0.3527], ["O", "4f", 0.4931, 0.5397, 0.7526], ["F", "2e", 0.332, 0.25, 0.79], ["F", "2e", 0.7537, 0.25, 0.3474]], "relaxed_in": "r²SCAN", "starting_structure": "a measured one from the Crystallography Open Database"}, "ground_state": {"method": "r²SCAN", "program": "dft", "energy_above_hull_meV_per_atom": 0, "magnetic_order": "ferromagnetic", "kind_of_order_is_decided_in_this_method": false}, "notes_on_the_results": {"notes": ["In 10²¹ V/m², Vzz comes out as +9.09 (asymmetry 0.75) at Eu. That isn't given as a value, since the f shell isn't half full, and this calculation can't be relied on for which of its orbitals are filled.", "Where the asymmetry is near 1, Vzz's sign and axis say little.", "The remaining notes are on the crystal's structure and ground state.", "Its Eu has a moment of about 6 μB, which marks it as trivalent, or nearly so. The real trivalent ion has no moment in its ground state, since its orbital moment, which is left out here, cancels its spin. r²SCAN also puts its one empty majority-spin 4f level at or just above the Fermi level, which closes any real gap or makes it far too narrow.", "The magnetic order is undecided, since the lowest states are too close to rank with confidence."]}, "run_times": {"this_property": ["r²SCAN single point with electric field gradients (72 atoms, 48 k-points, spin-polarised): 6.7 min on 16 vCPUs (AMD EPYC)."]}}